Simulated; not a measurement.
{"formula": "Rb2Li2SiO4", "space_group": "P-1", "property": "band gap", "method": {"name": "HSE06, without phonons or spin–orbit coupling, but for the values that name the coupling", "program": "dft"}, "notes": ["HSE06's band edges were sought on its k-mesh, at points where the ground state's bands lie at or near their edges, and where its own levels pointed to a narrower gap. So a place that symmetry doesn't fix is usually taken from those bands, and is only rough.", "Coordinates of k are in the reciprocal axes of the conventional cell."], "structure": {"cell": {"a": 5.458, "b": 5.634, "c": 8.672, "alpha": 83.65, "beta": 74.92, "gamma": 85.94}, "sites": [["Rb", "2i", 0.025, 0.1521, 0.2651], ["Rb", "2i", 0.2911, 0.7256, 0.0205], ["Li", "2i", 0.1971, 0.593, 0.4197], ["Li", "2i", 0.4287, 0.1857, 0.4387], ["Si", "2i", 0.3535, 0.3137, 0.72], ["O", "2i", 0.1398, 0.3581, 0.6128], ["O", "2i", 0.2298, 0.2057, 0.9023], ["O", "2i", 0.4196, 0.8663, 0.3807], ["O", "2i", 0.4994, 0.5598, 0.7191]], "relaxed_in": "r²SCAN", "starting_structure": "a calculated one from the Materials Project"}, "values": {"band_gap_eV": 5.73, "gap_type": "indirect", "valence_top_at": "near k = (0.01, 0.19, −0.34)", "conduction_bottom_at": "Γ", "least_direct_gap_eV": 5.83, "least_direct_gap_at": "Γ", "band_gap_with_spin_orbit_eV": 5.73}, "ground_state": {"method": "r²SCAN", "program": "dft", "energy_above_hull_meV_per_atom": 0, "band_gap_eV": 4.78, "magnetic_order": "none"}, "notes_on_the_results": {"notes": ["Spin–orbit coupling doesn't change the gap in r²SCAN on this structure, and so is taken not to change HSE06's."], "on_the_method": {"known_error": "In our tests on crystals other than halides to which it gave 4 to 6 eV, HSE06 missed 14 measured band gaps by 0.4 eV on average, nearly always too narrow, and 28 edges of absorption by as much, either way."}}, "run_times": {"this_property": ["HSE06 single point with band energies (18 atoms, 24 k-points, bands at 5 k-points): 26 s on 16 vCPUs (AMD EPYC).", "r²SCAN+SOC single point with band energies (18 atoms, 36 k-points, with a search for the band edges over many further k-points): 16 s on 16 vCPUs (AMD EPYC).", "Together these used 11 vCPU-minutes.", "Of these, the runs added for a study of the band edges with spin–orbit coupling (methods run: r²SCAN+SOC) used 4.3 vCPU-minutes.", "A calculation may also rest on runs that weren't added for it."]}}